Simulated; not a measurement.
{"formula": "TlV2O4(IO3)3", "space_group": "Ima2", "property": "spin–orbit splittings at the band edges", "method": {"name": "r²SCAN with spin–orbit coupling", "program": "dft", "known_error": "In our tests on 11 semiconductors with no atom heavier than tellurium, r²SCAN's split-off energies were typically 5% under the measured ones (in Carrier and Wei, arXiv:cond-mat/0403409), while its gaps are usually too narrow, and its spin splittings have had only one test against measurement (Sakano et al., arXiv:1205.3005)."}, "notes": ["The bands, and so the gap, were made self-consistent with spin–orbit coupling, with no atom moved.", "Coordinates of k are in the reciprocal axes of the conventional cell.", "The remaining notes are on the crystal's structure and ground state.", "The gap in r²SCAN is typically 20 to 30% too narrow, by our tests."], "structure": {"cell": {"a": 13.827, "b": 10.338, "c": 8.085}, "sites": [["Tl", "4b", 0.25, 0.1049, 0.0097], ["V", "8c", 0.1291, 0.0168, 0.4728], ["I", "4b", 0.25, 0.7239, 0.2197], ["I", "8c", 0.0105, 0.2464, 0.2427], ["O", "4a", 0, 0, 0.5155], ["O", "4b", 0.25, 0.5173, 0.8913], ["O", "4b", 0.25, 0.6577, 0.4249], ["O", "8c", 0.0335, 0.1608, 0.9254], ["O", "8c", 0.0974, 0.6548, 0.8027], ["O", "8c", 0.1021, 0.1149, 0.2722], ["O", "8c", 0.1528, 0.1358, 0.5945], ["O", "8c", 0.1496, 0.6219, 0.1385]], "relaxed_in": "r²SCAN", "starting_structure": "a measured one from the Crystallography Open Database"}, "values": {"r²SCAN_gap_without_the_coupling_eV": 1.81, "r²SCAN_gap_with_the_coupling_eV": 1.81, "valence_top_at": "near k = (0.83, 0, 0)", "conduction_bottom_at": "zone-boundary point k = (1, 0, 0)", "valence_spin_splitting_meV": 3, "conduction_spin_splitting_meV": 0, "conduction_spin_splitting_coefficient_α_eV_Å": "under 0.05"}, "ground_state": {"method": "r²SCAN", "program": "dft", "energy_above_hull_meV_per_atom": 6, "magnetic_order": "none"}, "notes_on_the_results": {"notes": ["Without the coupling, neither edge is a threefold level that lies clear of the other bands, so no split-off energy is given.", "Spins at the valence edge: the band's two branches lie 3.3 meV apart. The edge lies 0.076 Å⁻¹ from the zone-boundary point k = (1, 0, 0), where time reversal makes them meet, and 3.8 meV higher than the band there. That is more than the splitting, so the edge has been moved by something else, and no linear coefficient describes it.", "Spins at the conduction edge: the band's two branches lie within 1 meV of each other. Near the zone-boundary point k = (1, 0, 0) they have no splitting that is linear in k, or one with a coefficient under 0.05 eV Å. The fit gives about 0.044, which is too small to be resolved here."]}, "run_times": {"this_property": ["r²SCAN+SOC single point with band energies (38 atoms, 3×3×3 k-mesh, with a search for the band edges over many further k-points): 3.2 min on 16 vCPUs (AMD EPYC)."]}}